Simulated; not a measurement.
{"formula": "Ba2SiO4", "space_group": "Pnma", "property": "an insulator's quasiparticle gap, as photoemission measures it", "method": {"name": "a repeat of G₀W₀, starting from the crystal as relaxed in r²SCAN", "program": "VASP 6.6.1", "settings": {"start": "r²SCAN"}, "as_run": ["G₀W₀ was repeated only on a coarser k-mesh and with the smaller bases, with no estimate of the repeat's own error. The corrections for finer meshes and for the largest basis are our DFT code's in both results, and are unchecked."], "by_quantity": ["band gap, least direct gap: G₀W₀ from r²SCAN"], "the_first_calculation_in_general": "One step of many-body perturbation theory corrects a starting functional's band edges for screened exchange and correlation. Excitons, phonons and spin–orbit coupling, which usually lower absorption edges, are left out. Started from r²SCAN it averaged 0.1 eV above 24 simple solids' measured gaps, and started from HSE06 0.3, scattering by 0.2. From r²SCAN, shallow filled d levels left gaps too narrow, by 1.4 eV in CuCl and 0.5 in ZnO, probably partly because our basis is incomplete. Our DFT code calculates the quasiparticle levels. Our own scripts extrapolate them in plane waves and k-points, interpolate the corrections onto the crystal's denser bands, and for heavy atoms may estimate spin–orbit coupling from its effect in r²SCAN."}, "notes": ["VASP repeated G₀W₀ from r²SCAN on the ground state's structure, with its own PAW files, on 2 k-points. VASP also repeated the runs that extrapolate the basis, up to a cutoff of 165 eV in the screening, on a coarse mesh. The corrections for finer meshes and higher cutoffs are our DFT code's."], "caution": "Some of these results are doubtful; see the notes after them.", "values": {"band_gap_by_G₀W₀_from_r²SCAN_in_eV": 7.44, "least_direct_gap_by_G₀W₀_from_r²SCAN_in_eV": 7.44, "excess_of_the_least_direct_gap_over_the_band_gap_by_G₀W₀_from_r²SCAN_in_eV": 0}, "structure": {"cell": {"a": 7.521, "b": 5.802, "c": 10.257}, "sites": [["Ba", "4c", 0.0086, 0.25, 0.1943], ["Ba", "4c", 0.3389, 0.25, 0.9155], ["Si", "4c", 0.272, 0.25, 0.5794], ["O", "4c", 0.194, 0.25, 0.4291], ["O", "4c", 0.4886, 0.25, 0.584], ["O", "8d", 0.1929, 0.0189, 0.6499]], "relaxed_in": "r²SCAN", "starting_structure": "a calculated one from the Materials Project"}, "notes_on_the_results": {"notes": ["Band gap by G₀W₀: 7.44 eV with VASP's runs in place of those of our DFT code, against 7.47 from our DFT code alone.", "G₀W₀ was repeated only on a coarser k-mesh and with the smaller bases, with no estimate of the repeat's own error. The corrections for finer meshes and for the largest basis are our DFT code's in both results, and are unchecked."]}, "run_times": {"this_calculation": ["VASP, G₀W₀@r²SCAN quasiparticle energies with their ground state, 2 runs (28 atoms, 2 k-points): 15 min (1,120 bands, 100 eV screening cutoff) and 18 min (1,184 bands, 105 eV screening cutoff) on 16 vCPUs.", "VASP, G₀W₀@r²SCAN quasiparticle energies with their ground state (28 atoms, 2 k-points, 2,280 bands, 165 eV screening cutoff): 18 min on 60 vCPUs (Intel Xeon).", "Together these used 26 vCPU-hours."]}}